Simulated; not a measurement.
{"formula": "V2IrPd", "space_group": "P4/mmm", "property": "magnetocrystalline anisotropy and orbital moments", "method": {"name": "r²SCAN with spin–orbit coupling, in the projected form, by second variation, summed by tetrahedra, without the spins' canting", "program": "dft", "known_error": "On 20 ferromagnetic metals in our tests, given their measured structures and orders, it had the measured easy direction for 16 and the anisotropy constant within a factor of two for 10, but another order can reverse its sign. r²SCAN has no unique form for spins that can tilt. On 60 random magnets with small cells, in the DFT code but with smearing, older PAW data and coarser k-meshes, the spin–orbit part in its multicollinear form, which we trust less, differed from the projected form's by a median of 21%, and had the other sign for 6."}, "notes": ["In the calculated order, spins are opposed in all of the V–V pairs at 2.71 Å and in none at 3.75 Å. The real crystal's pattern can be another.", "With so heavy an element, second variation can be a third off a self-consistent result.", "The anisotropy is for 0 K, and includes the dipolar energy."], "caution": "The crystal's structure or ground state is in some doubt; see the notes after the results.", "values": {"anisotropy_constant_MJ_per_m3": 1.46, "anisotropy_energy_meV_per_magnetic_atom": 0.25, "easy_axis": "c", "direction_is_clear_of_the_k_point_error": true}, "structure": {"cell": {"a": 3.839, "c": 3.747}, "sites": [["V", "2e", 0, 0.5, 0.5], ["Ir", "1a", 0, 0, 0], ["Pd", "1c", 0.5, 0.5, 0]], "relaxed_in": "r²SCAN", "starting_structure": "a calculated one from the Alexandria database"}, "ground_state": {"method": "r²SCAN", "program": "dft", "energy_above_hull_meV_per_atom": 109, "magnetic_order": "antiferromagnetic"}, "notes_on_the_results": {"notes": ["Spin–orbit coupling is added to the collinear state by second variation. In r²SCAN the spin moments within atomic spheres are V ±0.75 μB.", "The easy axis is c. Spins at right angles to it, along a, cost 0.252 meV per magnetic atom more, so K = 1.46 MJ/m³, to within about 0.29 from the k-points and how they are summed.", "In meV per magnetic atom, the energy along a less that along c is made of +0.148 from spin–orbit coupling in second variation with smearing, +0.100 from removing the smearing and +0.004 from the dipolar fields between the atoms (without a sample's shape). Half the change in each element's spin–orbit energy is V +0.015, Ir +0.146, Pd +0.025. That splits what two elements cause together equally between them, and would add up to the first part if second order were exact. The shares leave out what removing the smearing adds, so they are at best a rough guide to which element causes the anisotropy.", "Orbital moments projected on orthogonalised (Löwdin) atomic orbitals are all under 0.002 μB.", "The dipolar part is summed over the spin density of the run without spin–orbit coupling. It leaves out each atom's field on itself, taking an atom to be all the points that lie nearest to it.", "In its projected form, r²SCAN sees the spin density only along the direction that is being tested, so a tilt of the spins away from that direction has no exchange field. Symmetry lets the spins cant when they lie along some of these directions. The projected form leaves out the energy of that canting, which can exceed the whole anisotropy, and reverse its sign.", "The finest k-mesh has 18,522 points. The directions' energies are summed on it by tetrahedra, which have no smearing but converge more slowly with the k-mesh. The density, the spin and orbital moments and the elements' shares have a Gaussian smearing of 0.1 eV. The PAW data and the cutoff, of 627 eV, are the defaults of the DFT code.", "The remaining notes are on the crystal's structure and ground state.", "DFT often gives a metal weak moments that the real one lacks, so this one's may not be real."]}, "run_times": {"this_property": ["r²SCAN single point (4 atoms, 686 k-points, spin-polarised): 32 s on 4 vCPUs (Intel Xeon).", "NumPy and SciPy, dipolar sum over the spin density: 3 s on 4 vCPUs (Intel Xeon).", "r²SCAN single point with force-theorem magnetic anisotropy, continued from the converged state, 2 runs (4 atoms, 686 k-points, spin-polarised): 6.3 min (5,488-point k-mesh for the non-self-consistent bands) and 14 min (18,522-point k-mesh for the non-self-consistent bands) on 4 vCPUs (Intel Xeon).", "Together these used 83 vCPU-minutes."]}}